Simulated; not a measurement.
{"formula": "Sc6Ni2Al", "space_group": "Immm", "property": "orbital make-up of the electronic states", "method": {"name": "r²SCAN, with Löwdin's projections of the states", "program": "our DFT code", "known_error": "In our tests on 61 crystals, our DFT code and VASP agreed within 0.05 eV on a centre and 1 point on a share nine times in ten, but another choice of orbitals often changes a share by 10 to 60% of itself, and typically moves a centre by 0.1 eV, or by 0.3 for an early metal's d and 0.7 for a metal's p."}, "notes": ["Our DFT code projects the states on free atoms' orbitals, made orthogonal by Löwdin's method, and our own script averages over energy, so counts and shares are approximate.", "A shell's centre is the mean energy of the middle 80% of its filled states, over all its element's atoms, and its marks are the means around their 10% and 90% points. Its count includes its share of the bonds, so a formally empty shell has one too.", "Energies are from the Fermi level, and states are counted down to −12 eV, or −17 for Sc 3d and Al 3p. A shell may have gaps between its marks, so its centre is a mean and needn't be a level. Weight in a distant band can pull a mark far out, and the centre too.", "Densities of states are of both spins, and are converged to about 5%, except beside narrow peaks and in dips. Those at the Fermi level are averaged over about 0.1 eV, so beside a steep edge they take in its tail.", "The rest of the states lies in shells that aren't named, such as most elements' outer s, or in no orbital, as between the atoms. Most metals' empty p shells aren't projected on, so their neighbours' counts and shares take in part of that weight.", "The d shell of Sc is wide enough to take in part of the neighbours' states, so its weight in the filled states and at the Fermi level can be too high."], "values": {"filled_shells": {"Sc 3d": {"electrons_per_atom": 1.8, "centre_eV": -1.41, "lower_mark_eV": -3.3, "upper_mark_eV": -0.2}, "Ni 3d": {"electrons_per_atom": 8.9, "centre_eV": -2.33, "lower_mark_eV": -3.0, "upper_mark_eV": -1.4}, "Al 3p": {"electrons_per_atom": 2.9, "centre_eV": -1.91, "lower_mark_eV": -3.7, "upper_mark_eV": -0.6}}, "states_at_the_fermi_level_per_eV_per_atom": 0.79, "mean_states_per_eV_per_atom_in_ranges_from_the_fermi_level": {"−1.5 to 0 eV": 0.82, "−0.3 to 0 eV": 0.92, "0 to 0.3 eV": 0.71, "0 to 1.5 eV": 1.23}, "shares_at_the_fermi_level_percent": {"Sc 3d": 69, "Ni 3d": 9, "Al 3p": 3, "the rest": 20}, "states_at_the_fermi_level_per_eV_per_atom_of_its_element": {"Sc 3d": 0.82, "Ni 3d": 0.32, "Al 3p": 0.18}}, "structure": {"cell": {"a": 8.778, "b": 8.791, "c": 9.257}, "sites": [["Sc", "8l", 0, 0.2952, 0.2353], ["Sc", "8m", 0.2026, 0, 0.1766], ["Sc", "8n", 0.2837, 0.315, 0], ["Ni", "4g", 0, 0.1497, 0], ["Ni", "4i", 0, 0, 0.3742], ["Al", "2b", 0, 0.5, 0.5], ["Al", "2d", 0.5, 0, 0.5]], "relaxed_in": "r²SCAN", "starting_structure": "a calculated one from the Alexandria database"}, "ground_state": {"method": "r²SCAN", "program": "our DFT code", "energy_above_hull_meV_per_atom": 0, "magnetic_order": "none"}, "notes_on_the_results": {"notes": ["Within 1.5 eV of the Fermi level the density of states, per eV and atom and averaged over about 0.1 eV, is highest (1.76) at +0.95 eV. Within 1.5 eV of the Fermi level it is lowest (0.49) at −1.30 eV."]}, "run_times": {"this_property": ["Our DFT code, r²SCAN single point with density of states (18 atoms, 6×6×6 k-mesh, 11×11×11 k-mesh for the density of states): 66 s on 16 vCPUs (AMD EPYC)."]}}